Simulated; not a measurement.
{"material": "amorphous SiO₂/largely crystalline HfO₂ with an oxide layer of 50% Be and 50% C, at 3.6×10¹⁴ cations/cm²", "family": "thinner and thicker dipole layers between amorphous silica and largely crystalline hafnia", "design": {"dopant": "Be", "codopant": "C", "share": 50, "cations": 4}, "added_cations_1e14_per_cm2": {"Be": 1.81, "C": 1.81}, "method": "Learned potentials made this structure. NEP89 quenched the two films, and PET-MAD relaxed them, and then, with every mass set to 25 u, melted the middle of the stack at 5000 K, held it at 3200 K for 4.5 ps, cooled it to 1400 K in 9 ps and then to 100 K, and relaxed it. r²SCAN at 500 eV (PAW, Γ point, dipole correction) then relaxed it for up to 12 steps, towards 0.12 eV/Å. Atoms tagged 0 stayed where the potentials put them, and those tagged 2 moved as one body. The undoped stacks' and crystalline oxides' values were calculated beforehand in the DFT code, with the same PAW files. A threshold shift is the vacuum step of a blank, which is the same stack with a layer of HfO₂, less this stack's. In trials with C alone, at eight cations a cell, no chain of bonds joined the silica to the hafnia in 12 of 16 cells. The shift of such a cell is that of two separate faces with the oxide between them, and not of a bonded gate stack. About half of the carbon was free CO₂. The blank's layer has as many cations as this one. What HSE06 adds to the blank is taken from a blank with eight. No cell was tested for whether bonds still join the silica to the hafnia.", "check_against_measurements": "At this dose the method failed its check. With La, Al and Y, mean shifts from the blank were 0.165 V off, where predicting no shift gives 0.166, though the three came out in the measured order. From the stack with no layer, which wasn't the check's zero, they were 0.05 V off. The measured values were interpolated or scaled from other doses, and the other elements and quantities are unchecked at this one. No measured shift was compared for Be. No measured shift was compared for C.", "limits": "There is no silicon channel, gate metal or fixed charge, and the layer was put at the interface by hand. The potentials have no explicit long-range electrostatics. PET-MAD's energies favour large dipoles more than r²SCAN's do, so it probably exaggerates differences between layers. The slab's free faces can set its gap. The melt's height is fixed by an assumed volume for each oxide, which the added thickness mostly repeats.", "note": "This is one small glass. Its step scatters from glass to glass by 0.6 to 1.2 V, depending on the layer, so only the mean of many is a prediction. A state's shares are as the DFT code divides it among the atoms, and another division would give other shares.", "zero_of_the_shifts": "The blank only adds HfO₂ to HfO₂, which should shift nothing, yet its vacuum step lies 0.21 ± 0.05 V from that of the stack with no layer, for an unknown cause. So the zero of these shifts is unsure by about that much, and those from the blank were mostly more negative than the measured ones. This layer's mean shift is negative from the blank and positive from the stack with no layer, so the calculation doesn't show which way it moves a threshold.", "threshold_shift_of_all_cells_V": {"mean": -0.078, "standard_error": 0.097, "cells": 120, "mean_from_the_stack_with_no_layer": 0.145}, "r2SCAN": {"vacuum_step_hafnia_less_silica_eV": 0.292, "slab_gap_eV": 3.339, "highest_filled_state_shares": {"O": 0.96, "Si": 0.0, "Hf": 0.04, "Be": 0.0, "C": 0.0}, "lowest_empty_state_shares": {"O": 0.61, "Si": 0.19, "Hf": 0.2, "Be": 0.0, "C": 0.0}, "threshold_shift_V": -1.802, "largest_force_left_eV_per_angstrom": 0.614, "dopants": {"Be": {"effective_coordination_number": 3.26, "oxygen_bond_angstrom": 1.587, "share_of_its_oxygens_on_Si": 0.14, "share_of_its_oxygens_on_Hf": 1.0}, "C": {"effective_coordination_number": 1.99, "oxygen_bond_angstrom": 1.16, "share_of_its_oxygens_on_Si": 0.0, "share_of_its_oxygens_on_Hf": 0.5}}, "Si_O_Si_bridges": 43, "oxygens_on_one_Si": 10, "O_O_bonds": 0}, "structure_from_the_learned_potentials": {"cell_angstrom": [10.5, 10.5, 28.0], "elements": "O O O O O O Si O Si Si Si O O O O O Si Si Si O O O O O O Si Si Si O O O Si O O O O Si O O O O Si O O O O Si Si O O Si Si O O Si O O O O O Si Si Si Si O O O Si O O O Si O O Hf O O Hf O Hf O O O Hf O Hf O O O O Hf O Hf Hf Hf Hf O O O O O O Hf O O O Hf O Hf O O O O Hf O O Hf Hf O O O Hf O O Hf O Hf O O O Hf Hf O O O Hf Hf O O O O Hf O O Be C O O O O C O Be O", "tags": "1011100110110100010100100110001000010111100100001000111100111110010101012111221222212211122121112112112221111211222212122112211221112212211122211111111111", "positions_angstrom": [[8.001, 2.444, 10.131], [5.072, 6.774, 6.549], [5.34, 4.706, 10.475], [7.652, 5.41, 11.613], [9.126, 0.787, 11.667], [7.881, 7.636, 6.212], [1.552, 8.604, 6.554], [5.775, 8.66, 10.662], [3.917, 5.218, 9.863], [4.148, 9.952, 6.386], [7.884, 1.928, 11.695], [3.788, 6.752, 10.442], [2.979, 3.093, 6.456], [4.48, 0.588, 13.098], [3.766, 5.393, 8.278], [9.77, 1.144, 8.643], [4.413, 2.364, 6.687], [4.702, 7.687, 11.425], [8.202, 1.289, 9.047], [2.795, 4.063, 10.168], [1.189, 4.68, 8.038], [5.832, 3.13, 6.379], [1.287, 4.398, 12.134], [2.469, 7.542, 7.418], [9.342, 5.638, 5.49], [1.058, 5.953, 11.725], [4.628, 1.447, 11.766], [9.357, 4.074, 5.937], [6.7, 7.83, 8.403], [0.802, 9.751, 7.418], [1.212, 6.292, 10.118], [0.252, 5.694, 8.899], [4.373, 0.968, 5.839], [9.897, 6.681, 7.898], [2.63, 5.498, 5.956], [8.281, 7.755, 10.435], [3.447, 0.871, 8.84], [10.242, 3.617, 15.906], [0.563, 10.126, 10.162], [7.331, 7.551, 14.211], [10.022, 6.621, 12.049], [7.42, 2.819, 6.659], [1.883, 1.278, 8.657], [9.842, 8.449, 14.884], [0.444, 3.66, 5.849], [4.423, 2.023, 8.276], [1.805, 4.212, 6.581], [0.62, 0.262, 8.657], [6.27, 1.599, 11.689], [3.784, 10.035, 7.979], [9.432, 7.019, 6.358], [6.34, 7.835, 6.826], [0.782, 10.171, 12.702], [9.495, 5.264, 9.874], [7.113, 8.698, 9.731], [1.848, 6.828, 12.834], [8.34, 2.939, 5.251], [7.462, 1.465, 7.592], [3.797, 8.533, 12.432], [3.953, 0.764, 10.407], [2.197, 3.213, 11.43], [8.782, 6.287, 10.929], [1.16, 4.364, 16.253], [3.541, 6.37, 7.004], [8.438, 3.956, 7.335], [7.626, 10.241, 9.483], [2.795, 9.296, 5.681], [6.07, 5.143, 11.884], [5.598, 9.187, 6.261], [8.355, 2.839, 12.924], [0.24, 7.899, 5.815], [0.25, 0.585, 11.471], [7.67, 3.056, 20.731], [1.951, 8.625, 14.77], [8.426, 6.426, 18.37], [5.879, 4.137, 13.076], [7.67, 10.057, 20.731], [3.831, 1.303, 21.228], [5.902, 9.625, 17.874], [1.166, 6.552, 22.323], [7.714, 1.305, 22.688], [10.198, 6.554, 20.929], [10.197, 3.053, 20.931], [2.282, 3.332, 18.744], [2.461, 4.802, 22.699], [1.166, 3.052, 22.324], [9.78, 7.002, 17.097], [3.576, 2.686, 12.098], [3.42, 1.767, 18.544], [7.713, 4.804, 22.686], [6.421, 3.051, 22.318], [3.593, 8.259, 19.127], [9.084, 4.803, 21.215], [2.371, 1.176, 16.835], [2.295, 6.6, 18.633], [7.67, 9.977, 18.657], [0.02, 1.302, 22.744], [8.669, 1.214, 18.956], [4.538, 5.371, 14.973], [5.274, 1.301, 22.749], [7.166, 4.693, 15.291], [4.592, 8.312, 15.194], [1.167, 10.051, 22.324], [0.019, 4.803, 22.745], [2.42, 6.556, 20.742], [3.504, 4.923, 19.116], [9.662, 1.469, 17.186], [9.166, 4.891, 19.114], [0.507, 8.356, 13.406], [10.196, 10.052, 20.932], [3.812, 0.188, 15.853], [2.391, 9.89, 17.764], [4.944, 10.052, 20.936], [6.42, 6.551, 22.317], [2.461, 1.305, 22.7], [5.273, 8.301, 22.749], [3.161, 6.618, 14.879], [9.084, 1.302, 21.216], [0.62, 0.468, 16.117], [2.419, 3.057, 20.74], [7.671, 6.556, 20.73], [3.659, 9.654, 14.06], [0.78, 2.088, 18.207], [2.461, 8.304, 22.697], [3.833, 8.302, 21.226], [8.568, 8.28, 19.151], [4.181, 9.016, 17.146], [5.273, 4.802, 22.748], [7.713, 8.304, 22.685], [2.34, 3.222, 16.42], [0.141, 8.759, 16.707], [8.497, 3.426, 14.806], [0.019, 8.301, 22.746], [4.944, 3.052, 20.936], [3.125, 7.134, 16.878], [6.421, 10.051, 22.318], [9.084, 8.302, 21.215], [9.09, 9.929, 17.185], [5.582, 3.312, 17.371], [8.165, 1.945, 15.96], [4.945, 6.551, 20.934], [3.831, 4.802, 21.227], [2.419, 10.058, 20.741], [1.015, 8.175, 18.715], [2.161, 9.254, 19.169], [7.234, 7.437, 15.346], [1.115, 1.98, 11.32], [1.235, 4.989, 17.792], [1.518, 5.518, 15.213], [5.501, 6.608, 12.326], [6.019, 4.309, 17.711], [6.437, 5.329, 18.112], [5.817, 4.708, 14.493], [7.113, 7.361, 16.508]]}, "structure_after_r2SCAN": {"cell_angstrom": [10.5, 10.5, 28.0], "elements": "O O O O O O Si O Si Si Si O O O O O Si Si Si O O O O O O Si Si Si O O O Si O O O O Si O O O O Si O O O O Si Si O O Si Si O O Si O O O O O Si Si Si Si O O O Si O O O Si O O Hf O O Hf O Hf O O O Hf O Hf O O O O Hf O Hf Hf Hf Hf O O O O O O Hf O O O Hf O Hf O O O O Hf O O Hf Hf O O O Hf O O Hf O Hf O O O Hf Hf O O O Hf Hf O O O O Hf O O Be C O O O O C O Be O", "tags": "1011100110110100010100100110001000010111100100001000111100111110010101012111221222212211122121112112112221111211222212122112211221112212211122211111111111", "positions_angstrom": [[7.901, 2.391, 10.151], [5.072, 6.774, 6.549], [5.198, 4.693, 10.663], [7.528, 5.397, 11.539], [9.126, 0.82, 11.726], [7.881, 7.636, 6.212], [1.552, 8.604, 6.554], [5.714, 8.723, 10.613], [3.86, 5.239, 9.883], [4.148, 9.952, 6.386], [7.773, 1.879, 11.72], [3.754, 6.787, 10.389], [2.979, 3.093, 6.456], [4.14, 0.589, 13.14], [3.766, 5.393, 8.278], [9.77, 1.144, 8.643], [4.413, 2.364, 6.687], [4.58, 7.807, 11.381], [8.202, 1.289, 9.047], [2.734, 4.072, 10.121], [1.189, 4.68, 8.038], [5.832, 3.13, 6.379], [1.282, 4.423, 12.113], [2.469, 7.542, 7.418], [9.342, 5.638, 5.49], [0.946, 5.945, 11.698], [4.52, 1.384, 11.81], [9.357, 4.074, 5.937], [6.7, 7.83, 8.403], [0.802, 9.751, 7.418], [1.158, 6.316, 10.109], [0.252, 5.694, 8.899], [4.373, 0.968, 5.839], [9.897, 6.681, 7.898], [2.63, 5.498, 5.956], [8.228, 7.74, 10.432], [3.447, 0.871, 8.84], [9.243, 3.974, 15.288], [0.535, 10.149, 10.178], [6.282, 7.988, 14.54], [9.879, 6.515, 11.989], [7.42, 2.819, 6.659], [1.883, 1.278, 8.657], [9.074, 8.38, 14.488], [0.444, 3.66, 5.849], [4.423, 2.023, 8.276], [1.805, 4.212, 6.581], [0.62, 0.262, 8.657], [6.163, 1.457, 11.738], [3.784, 10.035, 7.979], [9.432, 7.019, 6.358], [6.34, 7.835, 6.826], [0.819, 10.168, 12.714], [9.451, 5.227, 9.814], [7.074, 8.71, 9.732], [1.633, 6.941, 12.74], [8.34, 2.939, 5.251], [7.462, 1.465, 7.592], [3.571, 8.674, 12.231], [3.877, 0.753, 10.412], [2.191, 3.241, 11.418], [8.685, 6.229, 10.85], [0.156, 4.425, 15.868], [3.541, 6.37, 7.004], [8.438, 3.956, 7.335], [7.647, 10.228, 9.48], [2.795, 9.296, 5.681], [5.979, 5.292, 11.978], [5.598, 9.187, 6.261], [8.07, 2.904, 12.873], [0.24, 7.899, 5.815], [0.248, 0.618, 11.496], [6.188, 2.825, 20.515], [1.242, 8.494, 14.677], [6.959, 6.052, 17.901], [5.926, 4.492, 13.387], [6.187, 9.826, 20.515], [2.349, 1.071, 21.012], [4.436, 9.757, 17.82], [-0.316, 6.32, 22.107], [6.231, 1.073, 22.472], [8.716, 6.322, 20.713], [8.715, 2.822, 20.715], [0.76, 3.221, 18.517], [0.978, 4.571, 22.483], [-0.316, 2.82, 22.108], [8.25, 6.788, 16.618], [3.595, 2.756, 12.064], [1.921, 1.718, 18.306], [6.231, 4.572, 22.47], [4.938, 2.82, 22.102], [2.208, 8.148, 18.953], [7.601, 4.571, 20.999], [0.988, 1.084, 16.556], [1.125, 6.462, 18.389], [6.266, 9.663, 18.472], [-1.462, 1.071, 22.528], [7.309, 0.88, 18.763], [3.91, 5.486, 14.757], [3.792, 1.07, 22.533], [6.386, 4.92, 15.857], [3.678, 8.458, 15.063], [-0.316, 9.82, 22.108], [-1.463, 4.572, 22.529], [0.938, 6.324, 20.526], [2.09, 4.708, 18.915], [8.224, 1.146, 16.989], [7.766, 4.67, 18.847], [-0.024, 8.319, 13.261], [8.714, 9.82, 20.716], [2.506, 0.231, 15.569], [1.216, 9.902, 17.642], [3.462, 9.82, 20.72], [4.938, 6.319, 22.101], [0.978, 1.074, 22.484], [3.791, 8.069, 22.533], [2.436, 6.641, 14.777], [7.601, 1.071, 21.0], [-0.752, 0.147, 16.031], [0.936, 2.825, 20.524], [6.189, 6.324, 20.514], [2.878, 9.763, 13.803], [-0.715, 2.091, 17.777], [0.979, 8.073, 22.481], [2.35, 8.07, 21.01], [7.156, 7.924, 18.86], [2.878, 9.026, 16.953], [3.791, 4.57, 22.532], [6.23, 8.072, 22.469], [1.112, 3.127, 16.164], [-1.377, 8.508, 16.5], [7.458, 3.605, 14.674], [-1.463, 8.069, 22.53], [3.462, 2.82, 20.72], [2.244, 6.999, 16.769], [4.938, 9.819, 22.102], [7.602, 8.07, 20.999], [7.509, 9.663, 16.831], [4.388, 2.918, 17.385], [7.092, 2.033, 15.698], [3.462, 6.32, 20.718], [2.349, 4.57, 21.011], [0.936, 9.827, 20.525], [-0.275, 8.016, 18.231], [0.815, 9.111, 18.91], [5.868, 7.744, 15.578], [1.127, 1.99, 11.338], [0.012, 5.019, 17.404], [0.819, 5.522, 14.907], [5.431, 6.769, 12.305], [4.611, 3.967, 17.802], [4.849, 5.043, 18.205], [5.308, 5.058, 14.759], [5.511, 7.478, 16.668]]}, "run_times": ["melt and quench of 2 cells with the learned potential PET-MAD, 64 runs (154 atoms): 2,190 to 4,213 s each on 4 vCPUs (AMD EPYC, Intel Xeon).", "r²SCAN relaxation, 121 runs (154 atoms): 111 to 4,008 s each on 16 vCPUs (AMD EPYC, Intel Xeon).", "HSE06 single point, 4 runs (154 atoms): 328 to 388 s each on 16 vCPUs (AMD EPYC)."]}